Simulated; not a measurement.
{"formula": "La2Pd5Si3", "space_group": "Cmc2_1", "property": "electric field gradients and quadrupole couplings", "method": {"name": "r²SCAN", "program": "our DFT code", "known_error": "In our tests on 74 crystals, 83 quadrupole couplings of various elements lay typically 10% from the measured ones, and within 25% four times in five, though small ones can be far off."}, "notes": ["The gradients are for atoms at rest. Vzz is the tensor's principal value of largest size. A coupling is the size of eQVzz/h, for the isotope's tabulated quadrupole moment Q (Stone, IAEA, INDC(NDS)-0833, 2021). A site's number counts its element's sites in the structure's order."], "caution": "Some of these results are doubtful; see the notes after them.", "structure": {"cell": {"a": 4.286, "b": 25.271, "c": 7.054}, "sites": [["La", "4a", 0, 0.0458, 0], ["La", "4a", 0, 0.3367, 0.1771], ["Pd", "4a", 0, 0.0766, 0.568], ["Pd", "4a", 0, 0.2081, 0.026], ["Pd", "4a", 0, 0.2262, 0.4201], ["Pd", "4a", 0, 0.355, 0.6431], ["Pd", "4a", 0, 0.452, 0.8239], ["Si", "4a", 0, 0.1364, 0.302], ["Si", "4a", 0, 0.2612, 0.7358], ["Si", "4a", 0, 0.4644, 0.1652]], "relaxed_in": "r²SCAN", "starting_structure": "a calculated one from the Alexandria database"}, "values": {"sites": {"La1": {"Vzz_1e21_V_per_m2": 3.17, "asymmetry": 0.79, "Vzz_axis": "towards a neighbouring Pd", "isotope": "139La", "quadrupole_coupling_size_MHz": 15.8, "highest_NQR_line_MHz": 3.16}, "La2": {"Vzz_1e21_V_per_m2": 6.23, "asymmetry": 0.81, "Vzz_axis": "towards a neighbouring Pd", "isotope": "139La", "quadrupole_coupling_size_MHz": 31.0, "highest_NQR_line_MHz": 6.19}, "Pd1": {"Vzz_1e21_V_per_m2": 12.2, "asymmetry": 0.38, "isotope": "105Pd", "quadrupole_coupling_size_MHz": 194, "highest_NQR_line_MHz": 56.6}, "Pd2": {"Vzz_1e21_V_per_m2": 3.99, "asymmetry": 0.04, "isotope": "105Pd", "quadrupole_coupling_size_MHz": 63.7, "highest_NQR_line_MHz": 19.1}, "Pd3": {"Vzz_1e21_V_per_m2": 3.58, "asymmetry": 0.16, "isotope": "105Pd", "quadrupole_coupling_size_MHz": 57.2, "highest_NQR_line_MHz": 17.1}, "Pd4": {"Vzz_1e21_V_per_m2": 9.45, "asymmetry": 0.09, "isotope": "105Pd", "quadrupole_coupling_size_MHz": 151, "highest_NQR_line_MHz": 45.2}, "Pd5": {"Vzz_1e21_V_per_m2": -3.56, "asymmetry": 0.73, "isotope": "105Pd", "quadrupole_coupling_size_MHz": 56.8, "highest_NQR_line_MHz": 15.7}, "Si1": {"Vzz_1e21_V_per_m2": -2.16, "asymmetry": 0.04}, "Si2": {"Vzz_1e21_V_per_m2": -2.23, "asymmetry": 0.26}, "Si3": {"Vzz_1e21_V_per_m2": 1.91, "asymmetry": 0.49}}}, "ground_state": {"method": "r²SCAN", "program": "our DFT code", "energy_above_hull_meV_per_atom": 90, "magnetic_order": "none"}, "notes_on_the_results": {"notes": ["The gradient at Pd1, Pd2, Pd3, Pd4 and Pd5 is what is left of large parts that cancel. In our repeats of gradients over 0.3 × 10²¹ V/m² that passed our other checks, our DFT code's and VASP's sizes differed by over a quarter at 3 of 36 sites of Pd and 12 of 55 of Pt.", "At Pd1, Pd2, Pd3, Pd4, Pd5, Si1, Si2 and Si3, a coarser mesh of k-points may change the gradient by up to a quarter, or by 0.04 × 10²¹ V/m² where it is small.", "Where the asymmetry is near 1, Vzz's sign and axis say little.", "The remaining notes are on the crystal's structure and ground state.", "Started from a learned potential's guess instead, DFT relaxes the crystal into another form, with space group Cmc2_1 and 19.15 Å³ per atom, which is 3 meV per atom lower."]}, "run_times": {"this_property": ["Our DFT code, r²SCAN single point with electric field gradients, 2 runs (20 atoms): 70 s (288 k-points) and 1.8 min (560 k-points) on 16 vCPUs (Intel Xeon)."]}}